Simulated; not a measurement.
{"formula": "CrNi2Pd9", "space_group": "P4/mmm", "property": "relaxed structure and formation energy", "method": {"name": "r²SCAN", "program": "dft", "known_error": "On magnetic metals in our tests, it missed measured formation enthalpies by 0.08 eV per atom and volumes by 2% on average. Its competing phases and elements may have used any of our builds. Put on one zero, their energies agreed within 0.13 meV per atom in nine of ten, but about one magnetic run in fifty ended in another state."}, "notes": ["A learned potential took the relaxation's first steps, and DFT finished it. No distortion of lower symmetry was looked for, except any that an order of spins or orbitals brings, so the crystal may be unstable against one.", "The hull is built from a list of measured and predicted phases of these elements, in the same method. Most of those were relaxed by a learned potential and then loosely by DFT, which in a few left the potential's cell as it was.", "In our tests the cohesive energies of 22 transition metals missed by 0.4 eV per atom on average, and a compound carries its elements' errors in proportion.", "The states at the Fermi level are averaged over about 0.1 eV.", "A label such as Pd1 counts that element's sites, in the structure's order.", "Our list of phases has no other structure of this formula, so none was compared.", "r²SCAN puts the magnetic metals Cr, Fe and Co too low in energy beside many of their compounds, so one that has been made can seem unstable, most of all where that element is among its competing phases. In our tests, the formation energies of CoSb, Co₂P, Zr₂Co, HfCo₂, FeGe, FeSi and Cr₃Si lay about 0.1 to 0.2 eV per atom above measured ones, but those of Pt's alloys with Cr or Fe (CrPt₃, FePt, FePt₃ and Fe₃Pt) lay about as far below.", "r²SCAN can give a metal moments that are too large, or that the real one lacks, and can choose the wrong order."], "values": {"formation_energy_eV_per_atom": -0.024, "energy_above_hull_meV_per_atom": 45, "cohesive_energy_eV_per_atom": 4.17, "band_gap_eV": 0.0, "states_at_fermi_level_per_eV_per_atom": 1.47, "unenhanced_sommerfeld_coefficient_mJ_per_K2_per_mol_of_atoms": 3.46, "density_g_per_cm3": 10.94, "volume_Å3_per_atom": 14.25, "magnetic_order": "antiferromagnetic", "kind_of_order_is_decided_in_this_method": true, "net_moment_μB_per_formula_unit": 0.0, "dimensions_of_bonding": 3, "is_polar": false, "nearest_neighbours_Å": {"Ni–Pd": 2.7, "Pd–Pd": 2.71, "Cr–Pd": 2.72}, "neighbours": {"Cr": "12 Pd (4 at 2.72 and 8 at 2.75 Å) [cuboctahedron]", "Ni": "12 Pd (4 at 2.70, 4 at 2.71 and 4 at 2.72 Å) [cuboctahedron]", "Pd1": "4 Cr at 2.72 Å and 8 Pd at 2.75 Å [cuboctahedron]", "Pd2": "4 Ni at 2.70 Å and 8 Pd (4 at 2.71 and 4 at 2.72 Å) [cuboctahedron]", "Pd3": "8 Pd at 2.71 Å and 4 Ni at 2.72 Å [cuboctahedron]", "Pd4": "8 Pd (2 at 2.71, 4 at 2.72 and 2 at 2.75 Å), 2 Ni at 2.71 Å and 2 Cr at 2.75 Å [cuboctahedron]"}, "shortest_distances_of_other_pairs_Å": {"Ni–Ni": 3.78, "Cr–Cr": 3.85, "Cr–Ni": 3.87}, "lowest_mixture_of_other_formulas": [{"formula": "NiPd3", "space_group": "P4/mmm", "share_of_atoms": 0.667, "formation_energy_eV_per_atom": -0.023, "structure_is_by_analogy": true}, {"formula": "CrPd3", "space_group": "Pm-3m", "share_of_atoms": 0.333, "formation_energy_eV_per_atom": -0.161, "structure_is_from": "the Materials Project"}], "energy_above_that_mixture_meV_per_atom": 45}, "structure": {"cell": {"a": 3.852, "c": 11.524}, "sites": [["Cr", "1a", 0, 0, 0], ["Ni", "2g", 0, 0, 0.336], ["Pd", "1c", 0.5, 0.5, 0], ["Pd", "2e", 0, 0.5, 0.5], ["Pd", "2h", 0.5, 0.5, 0.3351], ["Pd", "4i", 0, 0.5, 0.17]], "relaxed_in": "r²SCAN", "before_relaxation": {"source": "a calculated one from the Alexandria database", "space_group": "P4/mmm", "cell": {"a": 3.879, "c": 11.664}, "sites": [["Cr", "1a", 0, 0, 0], ["Ni", "2g", 0, 0, 0.3377], ["Pd", "1c", 0.5, 0.5, 0], ["Pd", "2e", 0, 0.5, 0.5], ["Pd", "2h", 0.5, 0.5, 0.3342], ["Pd", "4i", 0, 0.5, 0.1681]]}}, "notes_on_the_results": {"notes": ["The formation energy is relative to antiferromagnetic bcc Cr, ferromagnetic fcc Ni and fcc Pd (ferromagnetic in r²SCAN, unlike the real metal; the moments lower that metal by about 10 meV per Pd atom)."]}, "run_times": {"relaxation_and_ground_state": ["The learned potential PET-OMat, first guess at the structure, which DFT may not use (12 atoms): 18 s on 4 vCPUs (AMD EPYC).", "r²SCAN single point, 2 runs (12 atoms, spin-polarised): 54 s (50 k-points) and 99 s (256 k-points, light settings) on 4 vCPUs (Intel Xeon).", "r²SCAN single point, 4 runs (spin-polarised): from 20 s to 45 s (both of those: 24 atoms, 128 k-points, light settings) on 16 vCPUs, summing to 2.4 min.", "r²SCAN relaxation, 2 runs (spin-polarised): 69 s (12 atoms, 256 k-points, 5 steps) and 2.3 min (24 atoms, 147 k-points, 6 steps) on 16 vCPUs (AMD EPYC).", "r²SCAN single point (12 atoms, 256 k-points, spin-polarised, light settings): 31 s on 4 vCPUs (Intel Xeon).", "r²SCAN single point, 4 runs (spin-polarised): from 16 s to 92 s (both of those: 24 atoms, 128 k-points, light settings) on 16 vCPUs, summing to 3.7 min.", "r²SCAN relaxation, 2 runs (12 atoms, spin-polarised): 18 s (256 k-points, 5 steps) and 33 s (486 k-points, 4 steps) on 16 vCPUs.", "r²SCAN single point with band energies (24 atoms, 243 k-points, bands at 65 k-points, spin-polarised): 41 s on 16 vCPUs (AMD EPYC).", "Together these used 3.2 vCPU-hours."]}}